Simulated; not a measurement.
{"formula": "Li(H2SeO3)(HSeO3)", "space_group": "Pc", "property": "relaxed structure and ground state", "method": {"name": "B3LYP", "program": "dft", "in_general": "The crystal is relaxed with density functional theory in a plane-wave PAW code, using B3LYP, a hybrid functional that was fitted to molecules, with a fifth of exact exchange, with spin. DFT starts from a learned potential's guess (PET-MAD or PET-OMat) where that lies near the starting structure, and from the starting structure too where the guess goes far. A few collinear magnetic orders are tried wherever a moment survives, and the relaxation keeps the starting symmetry unless such an order lowers it. All this is at 0 K, for perfectly ordered crystals, without zero-point energy, spin–orbit coupling, a Hubbard U or long-range dispersion forces. Here r²SCAN relaxes each crystal first and searches its magnetic orders. B3LYP then relaxes it again on a coarser k-mesh, and its energy is corrected to the usual mesh by the change that r²SCAN shows between the two. In HSE06, where we tested it, that leaves an error of about 2 meV per atom in an insulator, and up to 20 in a metal. Where both functionals give a crystal no moments and a gap of over 0.15 eV, and r²SCAN shows that the coarser mesh displaces its structure, that is corrected in the same way."}, "values": {"volume_Å3_per_atom": 12.48, "density_g_per_cm3": 2.93, "formation_energy_eV_per_atom": -1.049, "band_gap_eV": 6.27, "least_direct_gap_eV": 6.29, "magnetic_order": "none"}, "structure": {"cell": {"a": 5.551, "b": 8.949, "c": 7.224, "beta": 123.39}, "sites": [["Li", "2a", 0, 0.194, 0], ["H", "2a", -0.0267, 0.3615, 0.6138], ["H", "2a", 0.4913, 0.217, 0.5749], ["H", "2a", 0.8938, 0.1516, 0.3347], ["Se", "2a", 0.3244, 0.0983, 0.7818], ["Se", "2a", 0.596, 0.3634, 0.239], ["O", "2a", 0.0776, 0.0305, 0.5289], ["O", "2a", 0.157, 0.2441, 0.8112], ["O", "2a", 0.3968, 0.2639, 0.2989], ["O", "2a", 0.5698, 0.1957, 0.7323], ["O", "2a", 0.8002, 0.2244, 0.2071], ["O", "2a", 0.8657, 0.4394, 0.4946]], "relaxed_in": "B3LYP", "starting_structure": "a measured one, of the deuterated compound, from the Crystallography Open Database", "before_relaxation": {"space_group": "Pc", "cell": {"a": 5.447, "b": 7.903, "c": 7.148, "beta": 122.41}, "sites": [["Li", "2a", 0, 0.2433, 0], ["H", "2a", 0.0133, 0.3876, 0.6077], ["H", "2a", 0.4988, 0.2275, 0.5542], ["H", "2a", 0.9005, 0.1484, 0.3247], ["Se", "2a", 0.3295, 0.1008, 0.7674], ["Se", "2a", 0.6189, 0.3946, 0.2291], ["O", "2a", 0.0779, 0.0248, 0.519], ["O", "2a", 0.1717, 0.2737, 0.7975], ["O", "2a", 0.4168, 0.2912, 0.299], ["O", "2a", 0.5755, 0.2012, 0.7121], ["O", "2a", 0.8042, 0.2299, 0.1921], ["O", "2a", 0.9005, 0.4781, 0.4757]]}}, "measured": ["Measured at an unlisted temperature: a = 5.447 Å, b = 7.903 Å, c = 7.148 Å and β = 122.41° (Liminga and Tellgren, Acta Crystallographica B 38, 1551, 1982; COD 2107041). That crystal had deuterium in place of hydrogen. The relaxed volume is 15.3% larger. In the measured cell, the relaxed fractional coordinates put the farthest atom 0.41 Å from its measured place. One Li atom's 6 nearest O in the measured crystal lie at a mean of 2.16 Å, and in the relaxed one the same atoms lie at a mean of 2.33 Å. Either the calculation or the measurement may be at fault, since published coordinates are often much less sure than the cell."], "notes_on_the_results": {"notes": ["Relaxed Li(H₂SeO₃)(HSeO₃): space group Pc, 24 atoms in the primitive cell, 12.48 Å³ per atom, 2.93 g/cm³", "Neighbours: Li has 5 O at 2.03 to 2.32 Å [LiO₅ square pyramid]. H1 and H3 have 1 O at 1.01 Å, and face 1 O at 1.60 to 1.62 Å (O–H···O 172 to 177°). H2 has 1 O at 0.99 Å, and faces 1 O at 1.81 Å (O–H···O 172°). Se1 and Se2 have 3 O at 1.65 to 1.81 Å [SeO₃ trigonal pyramid]. O1 and O2 have 1 H at 1.60 to 1.62 Å on another atom, 1 Se at 1.68 Å and 1 Li at 2.03 to 2.04 Å. O3 has 1 Se at 1.65 Å and 1 Li at 2.16 Å. O4 and O5 have 1 H at 0.99 to 1.01 Å, 1 Se at 1.78 to 1.81 Å and 1 Li at 2.09 to 2.32 Å. O6 has 1 H at 1.01 Å and 1 Se at 1.75 Å.", "The strongest bonds, judged by their lengths, form layers, and the shortest contact between those is Li–O at 3.36 Å.", "Formation energy: −1.049 eV per atom, from bcc Li (space group Im-3m), H₂ molecules, trigonal Se (space group P3_121) and O₂ molecules.", "Magnetism: no moments.", "r²SCAN had relaxed the crystal to 10.82 Å³ per atom.", "Band gap (B3LYP): 6.27 eV, indirect, from the zone-boundary point k = (0.5, 0, 0) to the zone-boundary point k = (0.5, 0.5, 0). The least direct gap is 6.29 eV, at the zone-boundary point k = (0.5, 0.5, 0). On this structure r²SCAN's gap is 4.88 eV, and its least direct gap is 4.90 eV. Here k is in the reciprocal axes of the conventional cell."]}, "run_times": {"this_calculation": ["The learned potential PET-MAD, first guess at the structure, which DFT may not use (24 atoms): 11 s on 4 vCPUs (Intel Xeon).", "r²SCAN single point, 2 runs (24 atoms): 6 s (12 k-points) and 19 s (40 k-points, spin-polarised) on 4 vCPUs (AMD EPYC).", "r²SCAN single point, 2 runs (24 atoms): 15 s (120 k-points) and 19 s (144 k-points) on 16 vCPUs (Intel Xeon).", "r²SCAN relaxation (24 atoms, 40 k-points, 6 steps): 8 s on 16 vCPUs (AMD EPYC).", "B3LYP relaxation, 2 runs (24 atoms, 12 k-points): 29 s (2 steps) and 49 s (12 steps) on 16 vCPUs.", "r²SCAN single point with band energies (24 atoms, 32 k-points, bands at 99 k-points): 25 s on 16 vCPUs (AMD EPYC).", "r²SCAN single point with band energies (24 atoms, 32 k-points, bands at 19 k-points): 13 s on 4 vCPUs (AMD EPYC).", "B3LYP single point with band energies (24 atoms, 20 k-points, bands at 2 k-points): 49 s on 16 vCPUs (AMD EPYC).", "Together these used 55 vCPU-minutes."]}}